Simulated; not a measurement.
{"formula": "Y3Zr", "space_group": "P-6m2", "property": "altermagnetism and spin splitting", "method": {"name": "r²SCAN", "program": "dft", "known_error": "Its classing of a given order agreed with a second analysis for all 137 antiferromagnets in our tests, so it is as sure as the calculated order and structure."}, "notes": ["The remaining notes are on the crystal's structure and ground state.", "r²SCAN can give a metal moments that are too large, or that the real one lacks, and can choose the wrong order."], "structure": {"cell": {"a": 3.55, "c": 11.203}, "sites": [["Y", "1a", 0, 0, 0], ["Y", "2h", "1/3", "2/3", 0.2667], ["Zr", "1b", 0, 0, 0.5]], "relaxed_in": "r²SCAN", "starting_structure": "a calculated one from the Alexandria database"}, "values": {"is_altermagnet": false, "largest_spin_moment_within_a_sphere_μB": 0.34}, "ground_state": {"method": "r²SCAN", "program": "dft", "energy_above_hull_meV_per_atom": 78, "magnetic_order": "antiferromagnetic"}, "notes_on_the_results": {"notes": ["In the calculated order, spins are parallel out to 7.97 Å, and opposed in all of the Y1–Y2 pairs at 8.47 Å and in none at 8.73 Å. An element's sites are numbered as they come in the structure. The real crystal's pattern can be another.", "It isn't an altermagnet, since a translation takes one spin's atoms to the other's, which makes the two spins' bands the same at every k-point. None of the orders that were searched is one."]}}